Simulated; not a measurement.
{"formula": "BaMn2O3", "space_group": "Immm", "property": "surface energy and band edges", "of": {"face": "(0 0 1)", "terminations": ["BaO, with Mn at 2.06 Å beneath it as cut", "Mn, with O at 0.18 Å beneath it as cut"]}, "method": {"name": "r²SCAN+U (U = 1.7 eV on Mn) on a slab, with HSE06 for the band edges that are marked so", "program": "dft", "known_error": "Magnets with a gap are untested, and on ten faces of other crystals ionisation energies were on average 0.8 eV too low in r²SCAN and 0.4 eV off in HSE06, and up to 1.7 and 1.1 too low. No slab in those tests had a U."}, "notes": ["The slab was started in the crystal's magnetic order, and no other was tried at the face.", "The band edges are the crystal's own, and leave out the face's states in the gap, which either side may hold.", "The moments are sizes, for each element's outermost atoms, however deep those lie. Each is within a sphere whose radius is about 0.4 of its atom's shortest bond, so a change in that bond at the face changes the value by that alone.", "The cut breaks 12.9 Ba–O (2.86 Å) and 6.4 Mn–O (2.06 Å) bonds per nm², for the two new faces together.", "The slab's two sides differ, so its energy and stress are their means, and any pair of numbers is in the order of the terminations.", "With a U, the d or f electrons at a face may have several states, and no other was sought.", "The slab is bare and stoichiometric. A learned potential (PET-OMat) chose its cut and starting positions, from which r²SCAN+U relaxed it, with its middle held. A reconstruction may have been missed.", "The remaining notes are on the crystal's structure and ground state.", "In our tests on oxides of divalent Mn or Ni, the gap in r²SCAN with a U was mostly too narrow, by up to 1.8 eV.", "r²SCAN+U can choose the wrong magnetic order, or give one to a crystal that really has none."], "caution": "Some of these results are doubtful; see the notes after them.", "values": {"mean_surface_energy_J_per_m2": 0.95, "ionisation_energy_eV": [2.38, 3.76], "electron_affinity_eV": [0.51, 1.89], "ionisation_energy_hse06_eV": [2.89, 4.2], "electron_affinity_hse06_eV": [0.21, 1.51], "empty_surface_states_below_conduction_bottom_eV": 0.4, "mean_tensile_surface_stress_averaged_over_directions_N_per_m": 2.0, "outer_atoms_move_out_from_slab_middle_A": [{"Ba": -0.05, "O": -0.02}, {"Mn": -0.1}], "moment_within_spheres_of_topmost_atoms_μB": [{"Mn": 3.99}, {"Mn": 4.07}], "their_moment_within_spheres_in_the_crystal_μB": [{"Mn": 4.03}, {"Mn": 4.03}]}, "structure": {"cell": {"a": 3.546, "b": 4.381, "c": 10.973}, "sites": [["Ba", "2a", 0, 0, 0], ["Mn", "4i", 0, 0, 0.312], ["O", "2c", 0.5, 0.5, 0], ["O", "4j", 0.5, 0, 0.2043]], "relaxed_in": "r²SCAN+U (U = 1.7 eV on Mn)", "starting_structure": "a measured one from the Crystallography Open Database", "slab": {"atoms": 36, "thickness_A": 16.5, "surface_cell": {"a": 5.66, "b": 5.61, "gamma": 102.0}}}, "ground_state": {"method": "r²SCAN+U", "program": "dft", "energy_above_hull_meV_per_atom": 0, "magnetic_order": "antiferromagnetic"}, "notes_on_the_results": {"notes": ["The lowest of the face's empty states lies only 0.91 eV under the lower of the two vacuum levels. If it's on that side, it may reach well outside the face.", "The remaining notes are on the crystal's structure and ground state.", "In its magnetic order, a distortion strains the crystal by up to 0.4%, which is averaged out in the structure that is given."]}, "run_times": {"this_property": ["The learned potential PET-OMat, first guess at the structure, which DFT may not use (12 atoms): 11 s on 4 vCPUs (AMD EPYC).", "The learned potential PET-OMat, screening and relaxations of candidate slabs, 3 runs (at most 96 atoms): from 23 s (1 face) to 2.4 min (13 faces) on 16 vCPUs (Intel Xeon), summing to 3.5 min.", "r²SCAN+U relaxation in a fixed cell, 6 runs (spin-polarised, cell with vacuum): from 16 s (24 atoms, 9 k-points, 4 steps) to 3.1 min (60 atoms, 9 k-points, 4 steps) on 16 vCPUs, summing to 8.1 min.", "r²SCAN+U single point, 9 runs (spin-polarised, cell with vacuum): from 17 s (36 atoms, 16 k-points) to 69 s (96 atoms, 6 k-points) on 16 vCPUs, summing to 5.5 min.", "r²SCAN+U single point, 4 runs (spin-polarised): from 17 s (24 atoms, 9 k-points, cell with vacuum) to 39 s (12 atoms, 66 k-points) on 4 vCPUs, summing to 1.8 min.", "r²SCAN+U single point with band energies, 3 runs (spin-polarised, cell with vacuum): from 2.1 min (60 atoms, 12 k-points, bands at 20 k-points) to 3.7 min (96 atoms, 6 k-points, bands at 14 k-points) on 16 vCPUs (Intel Xeon), summing to 8.7 min.", "r²SCAN+U single point with band energies (12 atoms, 36 k-points, bands at 1 k-point, spin-polarised): 13 s on 4 vCPUs (Intel Xeon).", "HSE06 single point with band energies (12 atoms, 36 k-points, bands at 1 k-point, spin-polarised): 21 s on 16 vCPUs (AMD EPYC).", "HSE06 single point, 3 runs (spin-polarised, cell with vacuum): from 2.1 min (24 atoms, 9 k-points) to 4.4 min (60 atoms, 4 k-points) on 16 vCPUs (Intel Xeon), summing to 8.8 min.", "Together these used 9.4 vCPU-hours.", "These runs were for 3 cuts of its faces together."]}}